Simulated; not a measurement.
{"step": "H2* → 2 H*", "covered_by": "Br*, 8 in the cell, or 7.2 a nm²", "face": "Mo(321)", "about": "Part of a network of reactions for the thermal atomic layer deposition of Mo on itself. The slab was cut from the crystal at rev-vdW-DF2's lattice (a = 3.149 Å), and is 8.2 Å thick, with its lowest 45% of atoms held. It has narrow (110) terraces, between close-packed steps. In rev-vdW-DF2's tests of this slab with Cl, CO and an adatom, a finer k-mesh than the energies' moved an energy of adsorption by up to 0.02 eV (0.9%), a wider cell (where the site was the same) by 0.010 eV (0.5%), and more held layers by 0.007 eV (0.4%), where the percentages are of those energies' mean size.", "method": "Plane-wave PAW DFT in our DFT code. rev-vdW-DF2 made the structures and vibrations, from starts that learned potentials proposed, and r²SCAN+rVV10, optB88-vdW and RPBE are single points on those structures. optB88-vdW is close kin to rev-vdW-DF2, so their agreement shows little. RPBE has no dispersion, so it binds large fragments too weakly, to the slab and to each other. A star marks what is adsorbed. Energies are electronic, with no zero-point energy unless they say so. PET-MAD ran with D3 dispersion. The slab is Mo66, with its lowest 30 atoms held, in a cell of 1.11 nm² by 25 Å, with a dipole correction. Its k-mesh is 2×2 shifted for structures and 3×3 for energies, which are extrapolated from a Gaussian smearing of 0.2 eV. Each energy had a search for lower electronic states. rev-vdW-DF2's also tested for a magnet, and the other methods have spin only where it found one. In a bond or a structure the slab's atoms are marked (s) and the layer's (l), and z is from the slab's highest atom under the layer alone. Atoms count as bonded within 1.22 times the sum of their covalent radii plus 0.1 Å, and hollows of different stacking aren't told apart. Wavenumbers are with the slab held still, so by the reduced mass the stretch of a bond to one of its atoms is too low, by up to about half where that atom is much the lighter. The layer is held still too, so the stretch of a heavy atom's bond to one of its light atoms can be several times too low. The layer's copies are spectators, and whatever the equation names is added to them. Every structure has that same count, which stay whole on the slab but are arranged anew, and its energy is taken against the layer alone, as its own search arranged it, which needn't be the lowest way. What is added can squeeze the spectators into the rest of a small cell, which can cost more than on a wide face at this coverage. Only a metal atom that is added, bare or in a complex, may bond to spectators, and not if one of its ligands is their like. Any other bond to one counts as another species, and so as another step. Whether such a layer would form, or last at a process's temperature, isn't tested here. Each reactant and product is at its lowest found, in a cell of its own with the whole layer. But H2* was sought by landing the free molecule, so a lower form may lie behind a barrier. A path may pass through such a form, and the values still count from the given one.", "the_layer_alone_in_rev-vdW-DF2": {"copies_by_their_bonds": {"Br to 3 Mo": 5, "Br to 2 Mo": 3}}, "search": "The learned potential PET-MAD began 18 scans and 40 guesses with the bonds half made, tried tops in 112 further arrangements of the spectators, and refined the lowest. DFT tried 3 of its lowest paths, and a lower one may exist. Moves between sites, of the spectators too, are taken to be faster than the step.", "known_errors": ["Against 15 barriers of small molecules on Ru, Rh, Ir and NiAl, derived from measurements (three are those of functionals that match molecular beams, one of them RPBE), the mean absolute error was 0.41 eV (46% of the mean size) in rev-vdW-DF2, 0.50 (55%) in r²SCAN+rVV10, 0.35 (39%) in optB88-vdW and 0.16 (18%) in RPBE. On average rev-vdW-DF2 put the 7 from the gas 0.56 eV (77%) too low, the 5 splittings on the surface 0.29 eV (31%) too low and the 3 recombinations 0.28 eV (22%) too high. In rev-vdW-DF2, 29 differences between them of over 0.2 eV (0.87 on average) were 58% off, and 86% had the right sign. So rev-vdW-DF2 missed our pass mark (0.2 eV and 25%, with differences under 50% off and 85% right in sign). RPBE met it. Trends between faces are barely tested. No measured case had a halogen, a precursor or a large ligand, or was on Mo or a silicide.", "That check is of clean faces. Among spectators only two values were checked, water's binding among O on Ru and CO's barrier to burning among O on Rh (with 0.44 of a layer, against the measured 0.5), and the mean absolute error was 0.18 eV (20% of the mean size) in rev-vdW-DF2, 0.33 (37%) in r²SCAN+rVV10, 0.18 (21%) in optB88-vdW and 0.27 (30%) in RPBE. These are too few for a pass.", "A lower arrangement may exist. A fragment that is no step's reactant has seldom had such a start.", "Of 161 random states and tops on covered faces, a search twice as long from another seed found one lower by over 0.1 eV for 29 (18%), by 1.12 eV at most, and only a higher one for 25. It found one for 1 of the 2 that had none.", "In 14 random cases with no spin in the narrower cells, VASP's r²SCAN+rVV10 gave the saddles' heights over their two ends within 0.008 eV of this program's on average (1.0% of their mean size), and 0.04 eV at worst."], "outcome": "The top is a saddle that was converged on DFT's forces, with a negative curvature along its mode. DFT relaxations from its two sides gave the structures before and after it. Those could stop at 0.05 eV/Å, so either may be a shelf and no true minimum.", "top_above_the_reactants_eV": {"covered": {"rev-vdW-DF2": 0.1, "r²SCAN+rVV10": 0.09, "optB88-vdW": 0.14, "RPBE": 0.13, "range": "0.05 eV, 43% of their mean size (0.05 eV without RPBE)"}, "clean": {"rev-vdW-DF2": 0.04, "r²SCAN+rVV10": 0.01, "optB88-vdW": 0.05, "RPBE": 0.03}}, "top_above_the_free_molecule_eV": {"covered": {"rev-vdW-DF2": -0.11, "r²SCAN+rVV10": -0.25, "optB88-vdW": -0.04, "RPBE": 0.19, "range": "0.44 eV, 298% of their mean size (0.21 eV without RPBE)", "signs": "differ, but only by RPBE's"}, "clean": {"rev-vdW-DF2": -0.4, "r²SCAN+rVV10": -0.56, "optB88-vdW": -0.35, "RPBE": -0.24}}, "top_above_the_products_eV": {"covered": {"rev-vdW-DF2": 1.37, "r²SCAN+rVV10": 1.47, "optB88-vdW": 1.39, "RPBE": 1.41, "range": "0.10 eV, 7% of their mean size (0.10 eV without RPBE)"}, "clean": {"rev-vdW-DF2": 1.13, "r²SCAN+rVV10": 1.23, "optB88-vdW": 1.15, "RPBE": 1.13}}, "reaction_energy_eV": {"covered": {"rev-vdW-DF2": -1.26, "r²SCAN+rVV10": -1.38, "optB88-vdW": -1.25, "RPBE": -1.27, "range": "0.13 eV, 10% of their mean size (0.13 eV without RPBE)", "signs": "agree"}, "clean": {"rev-vdW-DF2": -1.09, "r²SCAN+rVV10": -1.22, "optB88-vdW": -1.1, "RPBE": -1.1}}, "rise_of_the_top_from_the_clean_face_eV": {"rev-vdW-DF2": 0.29, "r²SCAN+rVV10": 0.31, "optB88-vdW": 0.32, "RPBE": 0.43, "range": "0.14 eV, 41% of their mean size (0.03 eV without RPBE)", "signs": "agree"}, "entrance": "PET-MAD pressed the molecule through the layer onto the slab and lifted it off in several ways, and DFT relaxed only the highest point of the lowest one or two, with the height of its centre held and springs that keep its bonds from stretching far, which can raise it. A point whose layer then moved by over 0.8 Å is passed over, so the easiest way in may be lower. It lay 2.2 Å from the slab, and at -0.01 eV against the free molecule in rev-vdW-DF2. So no clear barrier over the gas was seen, but the potential may hide one further in. The layer moved by up to 0.3 Å in that relaxation, so a point further in may lie higher.", "rates": {"about": "By transition-state theory, at kT/h over the highest in free energy of the top and the two sides, with no tunnelling, diffusion or count of equivalent paths. Where two fragments meet, a constant is per site, and is to be multiplied by both coverages. The adsorbate's atoms vibrate harmonically on a rigid slab, with imaginary modes and those under 50 cm⁻¹ raised to that, which understates the entropy of what is loosely bound. They leave out the layer's own vibrations and the entropy of its arrangements.", "°C": [200, 300, 400], "forward": {"rev-vdW-DF2_zero_point_change_to_the_top_eV": -0.1, "rev-vdW-DF2_prefactor_over_the_top_at_300_°C_per_s": "6.8e+12", "log10_rate_constant_per_s": {"rev-vdW-DF2": [12.8, 12.8, 12.8], "r²SCAN+rVV10": [12.9, 12.9, 12.9], "optB88-vdW": [12.4, 12.5, 12.6], "RPBE": [12.5, 12.6, 12.6], "range": [0.5, 0.4, 0.3], "range_without_RPBE": [0.5, 0.4, 0.3]}}, "backward": {"rev-vdW-DF2_zero_point_change_to_the_top_eV": -0.1, "rev-vdW-DF2_prefactor_over_the_top_at_300_°C_per_s": "3.0e+13", "log10_rate_constant_per_s": {"rev-vdW-DF2": [-0.2, 2.3, 4.1], "r²SCAN+rVV10": [-1.3, 1.4, 3.3], "optB88-vdW": [-0.5, 2.1, 3.9], "RPBE": [-0.6, 2.0, 3.8], "range": [1.1, 0.9, 0.8], "range_without_RPBE": [1.1, 0.9, 0.8]}}, "from_the_gas": {"about": "Of an ideal gas that is trapped at every collision, and then either leaves or takes this step, on 15 sites a nm². It assumes a free way to where the path begins, which may be a ready hole in the layer, so the real chance may be orders of magnitude lower.", "collisions_per_site_and_s_at_10_Pa": [57000.0, 52000.0, 48000.0], "log10_chance_per_collision_if_the_way_in_is_free": {"rev-vdW-DF2": [-0.4, -0.5, -0.6], "r²SCAN+rVV10": [0.0, -0.1, -0.1], "optB88-vdW": [-1.0, -1.1, -1.1], "RPBE": [-3.4, -3.0, -2.8], "range": [3.4, 2.9, 2.7], "range_without_RPBE": [1.0, 1.0, 1.0]}}}, "in_rev-vdW-DF2": {"apart": {"H2*": "H to 1 Mo (×2)", "H*": "H to 3 Mo"}, "along_the_path": {"before": {"eV_against_the_top_on_the_structures_mesh": -0.1, "parting_H1–H2_Å": 0.84, "bonded": "H to 1 Mo (×2)"}, "top": {"eV_against_the_top_on_the_structures_mesh": 0.0, "parting_H1–H2_Å": 1.17, "bonded": "H to 1 Mo (×2)"}, "after": {"eV_against_the_top_on_the_structures_mesh": -0.95, "parting_H1–H2_Å": 2.68, "bonded": "H to 3 Mo (×2)"}}, "at_the_top": {"bonds_to_the_slab_Å": {"H1–Mo(s)": [1.78], "H2–Mo(s)": [1.84]}, "bader_charge_e": -0.36, "bader_charges_e": {"H1": -0.19, "H2": -0.18}, "work_function_eV": {"the_layer_alone": 4.8, "with_it": 4.84}, "wavenumbers_cm-1": "932i 274 431 537 1476 1684", "to_the_nearest_spectators_Å": ["H1–Br(l) 3.38", "H2–Br(l) 3.38", "H1–Br(l) 3.70"], "structure_Å": "H1 0.00 0.00 0.81; H2 -0.12 -1.02 0.25; Mo(s) 0.54 0.29 -0.87; Br(l) 0.01 3.10 2.15; Br(l) -2.89 -1.70 2.06; Br(l) 3.36 -1.28 1.70"}}, "doubts": ["Some of these results are doubtful; see the notes after them."], "notes_on_the_results": {"doubts": ["On PET-MAD 8 of 40 starts of H2* on the clean face broke up, so it may split as it lands. Its state is only the lowest that stayed whole."]}, "run_times": ["a search for a fragment's layers with the learned potential PET-MAD (80 atoms): 1,200 s on 16 vCPUs (AMD EPYC).", "anneals by molecular dynamics, and relaxations with a learned potential, and not DFT (74 atoms): 99 s on one shared H100.", "relaxations with a learned potential, and not DFT (74 atoms): 1 s on one shared H100.", "rev-vdW-DF2 relaxation of a slab in our DFT code, 4 runs (74 atoms): 63 to 146 s each on 16 vCPUs (AMD EPYC, Intel Xeon).", "rev-vdW-DF2 single point on a slab in our DFT code, with a search for lower electronic states, 3 runs (74 to 76 atoms): 50 to 382 s each on 16 vCPUs (AMD EPYC, Intel Xeon).", "a search for a fragment's poses with the learned potential PET-MAD (68 atoms): 191 s on 16 vCPUs (AMD EPYC).", "a search for a step's saddles with the learned potential PET-MAD, 2 runs (68 to 76 atoms): 224 to 604 s each on 16 vCPUs (AMD EPYC).", "a search for a fragment's poses among spectators with the learned potential PET-MAD (76 atoms): 272 s on 16 vCPUs (AMD EPYC).", "rev-vdW-DF2 search for a saddle and its ends in our DFT code, with the learned potential PET-MAD choosing the steps (76 atoms): 725 s on 16 vCPUs (AMD EPYC).", "r²SCAN+rVV10 single point on a slab in our DFT code, with a search for lower electronic states, 2 runs (74 to 76 atoms): 193 to 234 s each on 16 vCPUs (AMD EPYC).", "optB88-vdW single point on a slab in our DFT code, with a search for lower electronic states, 2 runs (74 to 76 atoms): 72 to 78 s each on 16 vCPUs (AMD EPYC, Intel Xeon).", "RPBE single point on a slab in our DFT code, with a search for lower electronic states, 2 runs (74 to 76 atoms): 37 to 71 s each on 16 vCPUs (AMD EPYC).", "rev-vdW-DF2 force constants of an adsorbate by finite differences in our DFT code (76 atoms): 219 s on 16 vCPUs (Intel Xeon)."]}